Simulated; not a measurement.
{"formula": "CoNi2Pt", "space_group": "I4/mmm", "property": "magnetic ground state among collinear orders", "method": {"name": "r²SCAN", "program": "dft", "known_error": "On metals of V to Ni other than oxides and halides in our tests, it told rightly whether a magnet has a net moment or is an antiferromagnet in 82 of 96, made strong magnets' net moments 14% too large on average, and gave moments to 13 of 22 that have no magnetic order. Its competing phases and elements may have used any of our builds. Put on one zero, their energies agreed within 0.13 meV per atom in nine of ten, but about one magnetic run in fifty ended in another state."}, "notes": ["The moments are spins alone, and a site's is that within a sphere whose radius is about 0.4 of its atom's shortest bond.", "The values with spin–orbit coupling rest on a further run, with no atom moved and the spins started along c. All the others leave it out.", "Moments that are too large can reverse the polarisation's sign, as they do in iron.", "r²SCAN puts the magnetic metals Cr, Fe and Co too low in energy beside many of their compounds, so one that has been made can seem unstable, most of all where that element is among its competing phases.", "In our tests r²SCAN made most magnetic metals' net moments too large, a few by over half. A weak moment can be several times too large, and even a large one may not be real."], "caution": "Some of these results are doubtful; see the notes after them.", "structure": {"cell": {"a": 3.62, "c": 7.29}, "sites": [["Co", "2a", 0, 0, 0], ["Ni", "4d", 0, 0.5, 0.25], ["Pt", "2b", 0, 0, 0.5]], "relaxed_in": "r²SCAN", "starting_structure": "a calculated one from the Alexandria database"}, "values": {"magnetic_order": "ferromagnetic", "kind_of_order_is_decided_in_this_method": true, "net_moment_μB_per_formula_unit": 3.9, "magnetisation_T": 0.95, "site_moments_μB": {"Co": 2.05, "Ni": 0.87, "Pt": 0.4}, "spin_polarisation_at_fermi_level_percent": -72, "with_spin_orbit": {"sizes_of_spin_moments_μB": {"Co": 2.04, "Ni": 0.86, "Pt": 0.4}, "net_spin_moment_μB_per_formula_unit": 3.89}, "without_it_on_the_same_k_points": {"sizes_of_spin_moments_μB": {"Co": 2.05, "Ni": 0.87, "Pt": 0.41}, "net_spin_moment_μB_per_formula_unit": 3.92}, "list_of_orders": [{"order": "parallel spins", "energy_meV_per_magnetic_atom": 0}, {"order": "spins opposed in half of the Ni–Ni pairs at 2.56 Å, 1/4 of the Co–Ni pairs at 2.57 Å and half of the Co–Co pairs at 3.62 Å (0.5 μB on Ni)", "energy_meV_per_magnetic_atom": 92}, {"order": "spins opposed in 1/4 of the Ni–Ni pairs at 2.56 Å, 1/4 of the Co–Ni pairs at 2.57 Å and half of the Co–Co pairs at 3.62 Å (0.6 μB on Ni)", "energy_meV_per_magnetic_atom": 100}, {"order": "spins opposed in all of the Ni–Ni pairs at 2.56 Å, half of the Co–Ni pairs at 2.57 Å and none of the Co–Co pairs at 3.62 Å (0.3 μB on Ni)", "energy_meV_per_magnetic_atom": 135}]}, "ground_state": {"method": "r²SCAN", "program": "dft", "energy_above_hull_meV_per_atom": 34}, "notes_on_the_results": {"notes": ["By their coarse meshes of k-points, the list's energies can be several meV off.", "The polarisation is averaged over about 0.1 eV, and is negative since it favours the minority spin.", "Another structure of this formula, one from Alexandria in space group I-4m2, lies 16 meV per atom below the crystal.", "This is the lowest state found from 12 collinear starts. The list's distances and energies, per Co or Ni atom, are from rougher runs with fewer k-points, on the structure relaxed from parallel spins. With the two compared states relaxed and with the full k-points, the best other state lies 81 meV per Co or Ni atom higher. The list leaves out further states, from +129 up."]}}